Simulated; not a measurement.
{"formula": "NH4GaBP2O8(OH)", "space_group": "P2_1/c", "property": "orbital make-up of the electronic states", "method": {"name": "r²SCAN, with Löwdin's projections of the states", "program": "our DFT code", "known_error": "In our tests on 61 crystals, our DFT code and VASP agreed within 0.05 eV on a centre and 1 point on a share nine times in ten, but another choice of orbitals often changes a share by 10 to 60% of itself, and typically moves a centre by 0.1 eV, or by 0.3 for an early metal's d and 0.7 for a metal's p."}, "notes": ["Our DFT code projects the states on free atoms' orbitals, made orthogonal by Löwdin's method, and our own script averages over energy, so counts and shares are approximate.", "A shell's centre is the mean energy of the middle 80% of its filled states, over all its element's atoms, and its marks are the means around their 10% and 90% points. Its count includes its share of the bonds, so a formally empty shell has one too.", "What a shell has below the lowest energy that is counted, as in the 2s bands of N, O and F, is left out, so its count can be short.", "Energies are from the valence-band top, and states are counted down to −12 eV, or −17 for Ga 4s. A shell may have gaps between its marks, so its centre is a mean and needn't be a level. Weight in a distant band can pull a mark far out, and the centre too.", "The shares of the highest filled and the lowest empty state are means over any states that are degenerate with them. Those within 0.3 eV can differ, since a flatter band nearby can outweigh that state.", "The remaining notes are on the crystal's structure and ground state.", "The gap in r²SCAN is typically 20 to 30% too narrow, by our tests."], "caution": "Some of these results are doubtful; see the notes after them.", "values": {"filled_shells": {"N 2p": {"electrons_per_atom": 4.2, "centre_eV": -6.84, "lower_mark_eV": -7.2, "upper_mark_eV": -5.0}, "H 1s": {"electrons_per_atom": 0.4, "centre_eV": -6.93, "lower_mark_eV": -7.4, "upper_mark_eV": -5.7}, "Ga 4s": {"electrons_per_atom": 0.5, "centre_eV": -7.3, "lower_mark_eV": -9.0, "upper_mark_eV": -3.8}, "Ga 4p": {"electrons_per_atom": 0.8, "centre_eV": -5.02, "lower_mark_eV": -7.4, "upper_mark_eV": -2.2}, "B 2p": {"electrons_per_atom": 1.1, "centre_eV": -6.52, "lower_mark_eV": -8.9, "upper_mark_eV": -3.4}, "P 3p": {"electrons_per_atom": 1.1, "centre_eV": -5.21, "lower_mark_eV": -7.9, "upper_mark_eV": -2.4}, "O 2p": {"electrons_per_atom": 5.0, "centre_eV": -2.94, "lower_mark_eV": -7.3, "upper_mark_eV": -0.6}}, "shares_within_0.3_eV_of_the_valence_band_top_percent": {"O 2p": 98, "the rest": 1}, "shares_within_0.3_eV_of_the_conduction_band_bottom_percent": {"Ga 4s": 26, "H 1s": 21, "O 2p": 5, "P 3p": 2, "Ga 4p": 1, "the rest": 43}, "shares_of_the_highest_filled_state_percent": {"O 2p": 98, "the rest": 1}, "shares_of_the_lowest_empty_state_percent": {"Ga 4s": 26, "H 1s": 23, "O 2p": 4, "P 3p": 2, "the rest": 45}}, "structure": {"cell": {"a": 9.398, "b": 8.274, "c": 9.619, "beta": 103.88}, "sites": [["N", "4e", 0.1747, 0.0967, 0.0651], ["H", "4e", 0.1043, 0.1875, 0.0201], ["H", "4e", 0.1421, 0.0512, 0.153], ["H", "4e", 0.175, 0.0057, -0.0076], ["H", "4e", 0.2777, 0.1426, 0.1017], ["H", "4e", 0.3928, 0.074, 0.5], ["Ga", "4e", 0.2082, 0.6544, 0.9345], ["B", "4e", 0.3318, 0.0617, 0.6933], ["P", "4e", 0.074, 0.5599, 0.2048], ["P", "4e", 0.4174, 0.7403, 0.7247], ["O", "4e", 0.0767, 0.5137, 0.8036], ["O", "4e", 0.0804, 0.661, 0.0736], ["O", "4e", 0.1124, 0.6545, 0.3457], ["O", "4e", 0.1866, 0.083, 0.7201], ["O", "4e", 0.3083, 0.0468, 0.5356], ["O", "4e", 0.3504, 0.6289, 0.817], ["O", "4e", 0.3535, 0.7157, 0.566], ["O", "4e", 0.4076, 0.5799, 0.2682], ["O", "4e", 0.4137, 0.2091, 0.7413]], "relaxed_in": "r²SCAN", "starting_structure": "a measured one from the Crystallography Open Database"}, "ground_state": {"method": "r²SCAN", "program": "our DFT code", "energy_above_hull_meV_per_atom": 0, "magnetic_order": "none"}, "notes_on_the_results": {"notes": ["The rest of the states lies in shells that aren't named, such as most elements' outer s, or in no orbital, as between the atoms. At the conduction-band bottom it is so large that the named shells are a poor description."]}, "run_times": {"this_property": ["Our DFT code, r²SCAN single point with density of states (76 atoms, 3×3×3 k-mesh, 252-point k-mesh for the density of states): 2.7 min on 16 vCPUs (AMD EPYC)."]}}